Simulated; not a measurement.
{"formula": "PtGeTe", "space_group": "Pbca", "property": "relaxed structure and formation energy", "method": {"name": "r²SCAN", "program": "our DFT code", "known_error": "On compounds other than oxides and halides in our tests, it missed measured formation enthalpies by 0.06 eV per atom and volumes by 1.6% on average. Its competing phases and elements may have used any of our builds. Put on one zero, their energies agreed within 0.13 meV per atom in nine of ten, but about one magnetic run in fifty ended in another state."}, "notes": ["A learned potential took the relaxation's first steps, and DFT finished it. No distortion of lower symmetry was looked for, except any that an order of spins or orbitals brings, so the crystal may be unstable against one.", "The values with spin–orbit coupling rest on a further run, with no atom moved. All the others leave it out. In our tests on six compounds, our DFT code and VASP differed by 0.01 eV per atom on average in the coupling's effect on the formation energy.", "The hull is built from a list of measured and predicted phases of these elements, in the same method. Most of those were relaxed by a learned potential and then loosely by DFT, which in a few left the potential's cell as it was.", "In our tests the cohesive energies of 22 transition metals missed by 0.4 eV per atom on average, and a compound carries its elements' errors in proportion.", "The formation energy is relative to fcc Pt, diamond Ge and trigonal Te."], "caution": "Some of these results are doubtful; see the notes after them.", "values": {"formation_energy_eV_per_atom": -0.506, "energy_above_hull_meV_per_atom": 0, "cohesive_energy_eV_per_atom": 4.45, "band_gap_eV": 0.1, "gap_is_direct": false, "least_direct_gap_eV": 0.39, "density_g_per_cm3": 10.29, "volume_Å3_per_atom": 21.27, "magnetic_order": "none", "formation_energy_with_spin_orbit_eV_per_atom": -0.487, "band_gap_with_spin_orbit_eV": 0.13, "least_direct_gap_with_spin_orbit_eV": 0.43, "dimensions_of_bonding": 3, "is_polar": false, "nearest_neighbours_Å": {"Pt–Ge": 2.48, "Ge–Te": 2.68}, "neighbours": {"Pt": "3 Ge (1 at 2.48 and 2 at 2.50 Å) and 3 Te (1 at 2.70, 1 at 2.74 and 1 at 2.77 Å)", "Ge": "3 Pt (1 at 2.48 and 2 at 2.50 Å) and 1 Te at 2.68 Å [1 more Te at 3.47 Å]", "Te": "1 Ge at 2.68 Å and 3 Pt (1 at 2.70, 1 at 2.74 and 1 at 2.77 Å) [TeGePt₃ tetrahedron, angles 102 to 117°]"}, "shortest_distances_of_other_pairs_Å": {"Ge–Ge": 3.2, "Pt–Pt": 3.82}, "lowest_mixture_of_other_formulas": [{"formula": "PtTe2", "space_group": "P-3m1", "share_of_atoms": 0.5, "formation_energy_eV_per_atom": -0.429, "structure_is_from": "the Materials Project"}, {"formula": "Pt2Ge3", "space_group": "Pnma", "share_of_atoms": 0.417, "formation_energy_eV_per_atom": -0.408, "structure_is_from": "the Materials Project"}, {"formula": "Ge", "share_of_atoms": 0.083}], "energy_above_that_mixture_meV_per_atom": -121}, "structure": {"cell": {"a": 6.292, "b": 6.395, "c": 12.688}, "sites": [["Pt", "8c", 0.0161, 0.182, 0.1189], ["Ge", "8c", 0.1322, 0.6739, 0.5625], ["Te", "8c", 0.1188, 0.0729, 0.3238]], "relaxed_in": "r²SCAN", "before_relaxation": {"source": "a guess, made by putting other elements into another crystal's structure, and relaxing or resizing it with learned potentials", "space_group": "Pbca", "cell": {"a": 6.302, "b": 6.416, "c": 12.665}, "sites": [["Pt", "8c", 0.0157, 0.1765, 0.1192], ["Ge", "8c", 0.1314, 0.6794, 0.5636], ["Te", "8c", 0.1194, 0.0659, 0.3246]]}}, "notes_on_the_results": {"notes": ["With a gap as narrow as this crystal's, r²SCAN can put the wrong valley lowest, as it does in Ge.", "Through its 3 Te, Pt shares corners with 6 Pt (Pt–Te–Pt 114 to 117°). That count leaves out Ge.", "Only estimates put some other structures of this formula higher, so one may still be lower. They rest on stored DFT results in our DFT code's r²SCAN+rVV10, shifted by a fit to the scale of our DFT code's r²SCAN. Only the shift depends on structures that a learned potential relaxed. The nearest are in space groups Pca2_1 and P2_13, and are estimated to lie about 10 and 25 meV per atom higher.", "The relaxed crystal is itself among the listed phases, one built by analogy with a form of PtSiTe.", "No moments survive from a start with parallel spins.", "The band gap is indirect, from a point near k = (0, 0.29, 0.24) to Γ. The least direct gap lies at a point near k = (0, 0, 0.28). Here k is in the reciprocal axes of the conventional cell.", "Spin–orbit coupling changes the gap by at most a third, and on average narrows the direct gaps by under a third of the least one, so the bands are taken not to be inverted by it. Its band edges weren't searched for again with spin–orbit coupling, so its gap with that may be too wide.", "Without spin–orbit coupling, a narrow gap in r²SCAN of a compound of Sb, Te, Hg or Tl can be too wide as well as too narrow."]}, "run_times": {"relaxation_and_ground_state": ["The learned potential PET-MAD, first guess at the structure, which DFT may not use (24 atoms): 10 s on 4 vCPUs (Intel Xeon).", "Our DFT code, r²SCAN single point, 5 runs (24 atoms): from 21 s (24 k-points, light settings) to 64 s (18 k-points, spin-polarised) on 4 vCPUs (Intel Xeon), summing to 3.6 min.", "Our DFT code, r²SCAN single point (24 atoms, 96 k-points): 22 s on 16 vCPUs (Intel Xeon).", "Our DFT code, r²SCAN relaxation (24 atoms, 48 k-points, 7 steps): 32 s on 16 vCPUs (Intel Xeon).", "Our DFT code, r²SCAN single point with band energies, 4 runs (24 atoms, 48 k-points): from 14 s (bands at 7 k-points) to 32 s (bands at 39 k-points) on 16 vCPUs, summing to 97 s.", "Our DFT code, r²SCAN+SOC single point with band energies (24 atoms, 24 k-points, bands at 15 k-points): 81 s on 16 vCPUs (Intel Xeon).", "Together these used 77 vCPU-minutes."]}}